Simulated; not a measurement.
{"material": "amorphous SiO₂/largely crystalline HfO₂ with an oxide layer of P, at 10.9×10¹⁴ cations/cm²", "family": "thinner and thicker dipole layers between amorphous silica and largely crystalline hafnia", "design": {"dopant": "P", "codopant": null, "share": 50, "cations": 12}, "added_cations_1e14_per_cm2": {"P": 10.88}, "method": "Learned potentials made this structure. NEP89 quenched the two films, and PET-MAD relaxed them, and then, with every mass set to 25 u, melted the middle of the stack at 5000 K, held it at 3200 K for 4.5 ps, cooled it to 1400 K in 9 ps and then to 100 K, and relaxed it. r²SCAN at 500 eV (PAW, Γ point, dipole correction) then relaxed it for up to 12 steps, towards 0.12 eV/Å. Atoms tagged 0 stayed where the potentials put them, and those tagged 2 moved as one body. The undoped stacks' and crystalline oxides' values were calculated beforehand in the DFT code, with the same PAW files. A threshold shift is the vacuum step of a blank, which is the same stack with a layer of HfO₂, less this stack's. In trials with P alone, at eight cations a cell, no chain of bonds joined the silica to the hafnia in 3 of 16 cells. The shift of such a cell is that of two separate faces with the oxide between them, and not of a bonded gate stack. The blank's layer has as many cations as this one. What HSE06 adds to the blank is taken from a blank with eight. No cell was tested for whether bonds still join the silica to the hafnia.", "check_against_measurements": "At this dose the method failed its check. With La, Al and Y, mean shifts from the blank were 0.37 V off, where predicting no shift gives 0.29, though the three came out in the measured order. From the stack with no layer, which wasn't the check's zero, they were 0.20 V off. The measured values were interpolated or scaled from other doses, and the other elements and quantities are unchecked at this one. No measured shift was compared for P.", "limits": "There is no silicon channel, gate metal or fixed charge, and the layer was put at the interface by hand. The potentials have no explicit long-range electrostatics. PET-MAD's energies favour large dipoles more than r²SCAN's do, so it probably exaggerates differences between layers. The slab's free faces can set its gap. The melt's height is fixed by an assumed volume for each oxide, which the added thickness mostly repeats.", "note": "This is one small glass. Its step scatters from glass to glass by 0.6 to 1.2 V, depending on the layer, so only the mean of many is a prediction. A state's shares are as the DFT code divides it among the atoms, and another division would give other shares.", "zero_of_the_shifts": "The blank only adds HfO₂ to HfO₂, which should shift nothing, yet its vacuum step lies 0.41 ± 0.05 V from that of the stack with no layer, for an unknown cause. So the zero of these shifts is unsure by about that much, and those from the blank were mostly more negative than the measured ones.", "threshold_shift_of_all_cells_V": {"mean": -1.039, "standard_error": 0.156, "cells": 119, "mean_from_the_stack_with_no_layer": -0.634}, "r2SCAN": {"vacuum_step_hafnia_less_silica_eV": -2.675, "slab_gap_eV": 1.285, "highest_filled_state_shares": {"O": 0.92, "Si": 0.08, "Hf": 0.0, "P": 0.0}, "lowest_empty_state_shares": {"O": 0.39, "Si": 0.0, "Hf": 0.6, "P": 0.01}, "threshold_shift_V": 0.728, "largest_force_left_eV_per_angstrom": 0.825, "dopants": {"P": {"effective_coordination_number": 3.93, "oxygen_bond_angstrom": 1.531, "share_of_its_oxygens_on_Si": 0.16, "share_of_its_oxygens_on_Hf": 0.73}}, "Si_O_Si_bridges": 44, "oxygens_on_one_Si": 8, "O_O_bonds": 0}, "structure_from_the_learned_potentials": {"cell_angstrom": [10.5, 10.5, 32.0], "elements": "O O O O O Si O Si O O O O Si O Si O Si O Si O O O O Si O Si Si Si O Si O O O Si O Si Si O Si Si O O Si O O Si O Si O O O O O O O Si Si O O O O Si O O O O O O Si O O Si O O O O Hf O Hf Hf Hf Hf O O O O O O O Hf O O O O O O Hf O Hf Hf O O O O O O Hf O O O O Hf O Hf O O O Hf O Hf O O O O Hf O O O O O Hf Hf Hf O O Hf Hf O O Hf O Hf Hf Hf O O P P O O P O O P O O O O O O P O P O O P P O P O O O O O O P O O O O O P P O O O", "tags": "111010001010100110011111111010010001111111010010001100111010000001000010112111222221212221211121221211112122112121212222221122122212111112112112111111111111111111111111111111111111111111", "positions_angstrom": [[4.264, 2.264, 9.93], [1.204, 5.788, 10.929], [6.474, 4.731, 11.608], [7.817, 4.798, 7.915], [9.705, 6.526, 12.522], [1.522, 1.25, 6.164], [5.402, 3.393, 7.658], [4.64, 0.647, 6.296], [5.316, 10.457, 10.393], [2.52, 8.545, 5.344], [4.709, 4.922, 9.613], [1.077, 5.396, 6.645], [5.42, 1.21, 9.336], [9.558, 6.74, 7.876], [8.636, 4.002, 6.759], [9.444, 0.976, 9.064], [2.101, 7.071, 11.195], [3.071, 0.876, 6.05], [10.462, 2.067, 8.518], [2.513, 7.589, 9.737], [3.935, 8.811, 11.926], [7.235, 6.353, 9.588], [3.304, 0.753, 11.889], [0.063, 7.713, 13.204], [10.366, 4.008, 12.172], [8.041, 0.358, 9.607], [3.863, 10.083, 10.941], [1.106, 8.886, 6.062], [0.596, 7.294, 14.694], [4.436, 5.568, 5.663], [0.708, 10.421, 5.602], [0.567, 2.814, 9.83], [4.964, 9.688, 5.662], [10.241, 6.297, 6.457], [1.336, 2.779, 5.559], [8.714, 1.3, 12.345], [6.361, 3.475, 12.62], [7.681, 2.552, 12.425], [3.685, 2.278, 11.482], [0.67, 2.794, 11.447], [1.22, 8.103, 12.142], [9.405, 5.222, 10.094], [2.011, 4.146, 6.191], [10.313, 1.566, 12.102], [1.316, 8.785, 7.688], [4.153, 4.334, 8.143], [2.263, 3.013, 11.74], [5.995, 3.208, 6.134], [0.04, 7.7, 5.679], [4.352, 5.691, 7.284], [7.622, 9.54, 8.881], [8.718, 9.503, 15.869], [7.597, 3.036, 6.028], [9.241, 5.176, 5.79], [2.91, 10.016, 9.607], [10.232, 5.42, 11.443], [5.974, 5.698, 10.366], [9.753, 3.099, 7.5], [8.23, 0.246, 11.259], [5.626, 4.54, 5.269], [3.855, 8.33, 7.583], [4.02, 8.399, 5.954], [4.667, 7.1, 5.217], [5.421, 1.825, 5.53], [1.115, 1.322, 7.71], [6.963, 1.645, 9.428], [2.792, 3.655, 7.544], [5.012, 0.698, 7.88], [2.661, 8.774, 8.606], [3.067, 4.83, 5.149], [4.905, 2.794, 12.409], [8.626, 5.834, 8.845], [2.845, 7.167, 20.974], [5.42, 1.334, 18.792], [2.252, 2.042, 26.849], [5.505, 5.946, 23.059], [7.399, 2.978, 22.864], [9.277, 0.271, 23.125], [7.502, 8.44, 26.422], [2.25, 5.853, 25.327], [0.501, 8.441, 26.425], [0.502, 3.189, 26.424], [7.502, 6.966, 25.034], [9.456, 8.135, 18.487], [0.501, 9.691, 24.84], [1.039, 10.28, 20.789], [0.502, 1.718, 25.035], [5.752, 7.294, 26.848], [0.502, 4.441, 24.842], [9.618, 6.221, 18.566], [9.249, 9.734, 26.796], [7.503, 6.554, 21.766], [2.193, 0.795, 16.375], [3.506, 0.466, 20.966], [9.25, 2.042, 26.848], [8.042, 9.677, 20.44], [4.002, 8.439, 26.426], [7.5, 1.717, 25.034], [3.819, 1.696, 17.334], [5.751, 5.853, 25.326], [7.388, 1.546, 21.463], [2.518, 3.093, 22.884], [5.192, 2.994, 22.686], [4.938, 2.624, 15.957], [2.251, 7.293, 26.851], [5.525, 6.666, 18.125], [5.75, 0.604, 25.324], [9.251, 7.292, 26.85], [5.718, 0.515, 23.185], [2.133, 0.382, 23.236], [3.999, 4.439, 24.843], [3.915, 1.291, 22.744], [7.501, 9.69, 24.839], [8.77, 9.945, 18.628], [3.999, 9.689, 24.841], [2.148, 1.245, 19.06], [2.249, 9.734, 26.799], [2.25, 0.604, 25.325], [0.502, 6.967, 25.036], [9.251, 0.605, 25.323], [5.751, 2.043, 26.849], [5.75, 4.485, 26.801], [9.259, 3.992, 19.114], [7.472, 4.066, 21.284], [7.501, 3.189, 26.425], [4.001, 1.717, 25.036], [0.399, 2.593, 21.155], [4.001, 6.966, 25.038], [7.499, 4.44, 24.842], [2.248, 4.484, 26.802], [7.567, 2.948, 19.696], [9.252, 5.854, 25.326], [0.465, 9.767, 22.735], [2.616, 6.0, 23.191], [9.293, 3.049, 23.269], [0.192, 2.498, 19.297], [3.925, 4.462, 22.502], [9.251, 4.483, 26.798], [8.944, 1.474, 19.193], [7.513, 10.093, 22.279], [5.752, 9.735, 26.798], [0.492, 3.798, 22.727], [4.091, 7.584, 19.36], [4.001, 3.189, 26.426], [8.616, 0.674, 13.899], [2.76, 6.998, 16.025], [9.024, 6.862, 21.998], [1.856, 6.657, 21.982], [9.488, 5.851, 23.055], [9.613, 9.007, 13.498], [2.87, 4.505, 19.097], [7.011, 10.166, 17.76], [1.09, 7.846, 22.51], [6.396, 5.48, 17.785], [6.122, 8.443, 22.555], [3.064, 5.949, 18.683], [6.344, 3.849, 14.241], [5.311, 6.814, 20.781], [3.47, 4.309, 20.523], [3.308, 6.514, 12.162], [9.318, 10.025, 14.64], [7.862, 5.939, 17.662], [0.955, 10.417, 16.448], [1.367, 4.194, 18.979], [5.335, 9.26, 19.352], [5.609, 10.344, 18.318], [4.592, 7.427, 12.327], [0.455, 6.487, 17.035], [6.062, 7.025, 22.077], [0.049, 0.348, 17.592], [7.423, 2.892, 16.403], [1.08, 5.424, 21.512], [1.204, 8.889, 16.583], [9.582, 6.602, 20.613], [5.909, 4.933, 16.382], [2.359, 0.021, 20.016], [9.104, 8.32, 22.488], [5.268, 7.394, 13.607], [0.282, 0.131, 15.03], [5.41, 7.073, 11.053], [6.323, 4.304, 18.765], [6.24, 3.474, 15.749], [1.343, 7.311, 16.077], [3.56, 3.515, 18.157], [2.739, 9.251, 19.261], [4.556, 10.293, 17.193]]}, "structure_after_r2SCAN": {"cell_angstrom": [10.5, 10.5, 32.0], "elements": "O O O O O Si O Si O O O O Si O Si O Si O Si O O O O Si O Si Si Si O Si O O O Si O Si Si O Si Si O O Si O O Si O Si O O O O O O O Si Si O O O O Si O O O O O O Si O O Si O O O O Hf O Hf Hf Hf Hf O O O O O O O Hf O O O O O O Hf O Hf Hf O O O O O O Hf O O O O Hf O Hf O O O Hf O Hf O O O O Hf O O O O O Hf Hf Hf O O Hf Hf O O Hf O Hf Hf Hf O O P P O O P O O P O O O O O O P O P O O P P O P O O O O O O P O O O O O P P O O O", "tags": "111010001010100110011111111010010001111111010010001100111010000001000010112111222221212221211121221211112122112121212222221122122212111112112112111111111111111111111111111111111111111111", "positions_angstrom": [[4.344, 2.159, 9.983], [1.217, 5.648, 10.801], [6.544, 4.718, 11.484], [7.817, 4.798, 7.915], [9.926, 6.38, 12.624], [1.522, 1.25, 6.164], [5.402, 3.393, 7.658], [4.64, 0.647, 6.296], [5.346, 10.307, 10.354], [2.52, 8.545, 5.344], [4.684, 4.904, 9.619], [1.077, 5.396, 6.645], [5.465, 1.094, 9.336], [9.558, 6.74, 7.876], [8.636, 4.002, 6.759], [9.471, 0.963, 9.04], [2.098, 6.956, 10.992], [3.071, 0.876, 6.05], [10.462, 2.067, 8.518], [2.603, 7.45, 9.584], [3.977, 8.738, 12.02], [7.218, 6.395, 9.533], [3.488, 0.672, 11.993], [0.219, 7.742, 12.98], [10.409, 3.891, 12.154], [8.071, 0.183, 9.312], [3.921, 9.986, 10.994], [1.106, 8.886, 6.062], [1.199, 7.649, 14.322], [4.436, 5.568, 5.663], [0.708, 10.421, 5.602], [0.591, 2.835, 9.8], [4.964, 9.688, 5.662], [10.241, 6.297, 6.457], [1.336, 2.779, 5.559], [8.646, 1.13, 11.957], [6.459, 3.4, 12.386], [7.653, 2.402, 11.958], [3.745, 2.198, 11.507], [0.679, 2.675, 11.394], [1.182, 8.114, 11.748], [9.335, 5.232, 10.154], [2.011, 4.146, 6.191], [10.264, 1.432, 11.928], [1.316, 8.785, 7.688], [4.153, 4.334, 8.143], [2.265, 2.828, 11.744], [5.995, 3.208, 6.134], [0.04, 7.7, 5.679], [4.352, 5.691, 7.284], [7.682, 9.47, 8.475], [8.741, 9.597, 15.576], [7.597, 3.036, 6.028], [9.241, 5.176, 5.79], [2.873, 9.923, 9.729], [10.28, 5.307, 11.428], [5.98, 5.699, 10.292], [9.753, 3.099, 7.5], [8.257, -0.036, 10.976], [5.626, 4.54, 5.269], [3.855, 8.33, 7.583], [4.02, 8.399, 5.954], [4.667, 7.1, 5.217], [5.421, 1.825, 5.53], [1.115, 1.322, 7.71], [7.003, 1.514, 9.343], [2.792, 3.655, 7.544], [5.012, 0.698, 7.88], [2.661, 8.774, 8.606], [3.067, 4.83, 5.149], [4.926, 2.866, 12.413], [8.626, 5.834, 8.845], [2.372, 7.376, 19.919], [5.27, 1.435, 18.104], [1.967, 2.283, 25.991], [5.242, 6.181, 22.24], [7.169, 3.236, 21.962], [9.01, 0.474, 22.27], [7.217, 8.681, 25.564], [1.966, 6.094, 24.468], [0.217, 8.682, 25.566], [0.217, 3.43, 25.566], [7.217, 7.208, 24.176], [9.425, 8.397, 17.918], [0.216, 9.932, 23.981], [0.8, 10.553, 19.92], [0.218, 1.959, 24.176], [5.468, 7.536, 25.99], [0.217, 4.682, 23.983], [9.464, 6.484, 17.896], [8.965, 9.975, 25.937], [7.142, 6.782, 20.829], [2.099, 1.092, 15.587], [3.292, 0.647, 20.19], [8.966, 2.283, 25.99], [7.802, 9.871, 19.648], [3.718, 8.68, 25.567], [7.216, 1.958, 24.176], [3.725, 1.811, 16.657], [5.466, 6.094, 24.468], [7.094, 1.742, 20.661], [2.259, 3.336, 22.142], [4.963, 3.246, 21.893], [4.922, 2.732, 15.328], [1.966, 7.534, 25.992], [5.42, 7.076, 17.243], [5.466, 0.845, 24.465], [8.967, 7.534, 25.991], [5.41, 0.73, 22.356], [1.842, 0.628, 22.383], [3.715, 4.68, 23.985], [3.652, 1.555, 21.924], [7.216, 9.931, 23.98], [8.614, 10.168, 17.891], [3.715, 9.93, 23.982], [2.059, 1.481, 18.258], [1.964, 9.976, 25.94], [1.966, 0.845, 24.466], [0.217, 7.208, 24.177], [8.967, 0.846, 24.465], [5.466, 2.285, 25.99], [5.466, 4.726, 25.942], [9.163, 4.218, 18.24], [7.432, 4.256, 20.384], [7.216, 3.43, 25.566], [3.717, 1.958, 24.177], [0.229, 2.772, 20.323], [3.716, 7.207, 24.18], [7.214, 4.681, 23.983], [1.964, 4.725, 25.943], [7.4, 3.193, 18.728], [8.967, 6.095, 24.467], [0.2, 10.006, 21.873], [2.374, 6.319, 22.271], [9.052, 3.208, 22.474], [0.021, 2.694, 18.456], [3.675, 4.706, 21.734], [8.966, 4.724, 25.939], [8.752, 1.674, 18.476], [7.209, 10.314, 21.459], [5.467, 9.976, 25.939], [0.231, 3.953, 21.887], [3.766, 7.801, 18.345], [3.717, 3.43, 25.567], [8.354, 0.515, 13.507], [2.874, 7.739, 16.254], [8.638, 7.072, 21.21], [1.535, 6.88, 21.06], [9.082, 6.052, 22.257], [9.586, 8.871, 13.294], [2.807, 4.553, 18.339], [6.829, 10.268, 17.05], [0.765, 8.072, 21.609], [6.276, 5.861, 17.089], [5.787, 8.666, 21.672], [3.1, 5.95, 17.897], [6.82, 3.695, 13.995], [4.858, 6.982, 19.97], [3.23, 4.354, 19.806], [3.228, 6.449, 12.071], [9.22, 10.021, 14.256], [7.752, 6.288, 16.891], [0.844, 10.8, 15.818], [1.327, 4.252, 18.072], [5.127, 9.389, 18.68], [5.446, 10.436, 17.641], [4.538, 7.3, 12.316], [0.529, 6.836, 16.587], [5.7, 7.253, 21.187], [-0.065, 0.847, 16.892], [7.146, 3.042, 16.479], [0.76, 5.602, 20.697], [1.019, 9.302, 16.152], [9.278, 6.776, 19.869], [5.836, 5.083, 15.758], [2.165, 0.251, 19.217], [8.733, 8.508, 21.718], [5.151, 7.11, 13.618], [0.125, 0.306, 14.43], [5.388, 7.022, 11.053], [6.186, 4.842, 18.206], [6.207, 3.579, 15.416], [1.45, 7.798, 15.864], [3.63, 3.598, 17.482], [2.519, 9.512, 18.434], [4.405, 10.394, 16.497]]}, "run_times": ["melt and quench of 2 cells with the learned potential PET-MAD, 64 runs (186 atoms): 3,452 to 8,199 s each on 4 vCPUs (AMD EPYC, Intel Xeon).", "r²SCAN relaxation, 126 runs (186 atoms): 158 to 898 s each on 16 vCPUs (AMD EPYC, Intel Xeon).", "HSE06 single point, 4 runs (186 atoms): 742 to 1,096 s each on 16 vCPUs (AMD EPYC)."]}